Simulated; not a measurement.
{"formula": "Mg2Au3Ga2", "space_group": "C2/m", "property": "Bader charges", "method": {"name": "r²SCAN, with Bader's analysis of the density", "program": "our DFT code", "known_error": "In our tests on over 100 crystals, our DFT code's and VASP's mean charges of an element differed by 0.01 e in the median, and by about 0.3 e at most, in perchlorates, where our DFT code's match a calculation with all the electrons."}, "notes": ["Sites are numbered by element in the order of the structure's list, and are given only where an element's atoms differ by 0.05 e or more.", "A Bader charge is not an oxidation state: in a salt it's usually smaller, and in an alloy it also counts how the atoms share the space.", "Our own script averages the atoms' charges, and gives any maximum of the density on a bond between two like atoms of a non-metal or metalloid to those atoms.", "Electrons between the atoms, as in an electride, count as an atom's unless the density has a maximum there.", "The values leave out spin–orbit coupling."], "values": {"mean_charges_e": {"Mg": 1.59, "Au": -1.31, "Ga": 0.37}, "charges_of_unlike_sites_e": {"Au1": -0.71, "Au2": -1.61}, "mean_basin_volumes_Å3": {"Mg": 6.4, "Au": 28.2, "Ga": 16.6}}, "structure": {"cell": {"a": 8.081, "b": 4.323, "c": 8.355, "beta": 116.49}, "sites": [["Mg", "4i", 0.1026, 0, 0.383], ["Au", "2a", 0, 0, 0], ["Au", "4i", 0.2837, 0, 0.7461], ["Ga", "4i", 0.3616, 0, 0.1626]], "relaxed_in": "r²SCAN", "starting_structure": "a calculated one from the Alexandria database"}, "ground_state": {"method": "r²SCAN", "program": "our DFT code", "energy_above_hull_meV_per_atom": 90, "magnetic_order": "none"}, "run_times": {"this_property": ["Our DFT code, r²SCAN single point with Bader charges (7 atoms, 720 k-points): 11 s on 16 vCPUs (AMD EPYC)."]}}